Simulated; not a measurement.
{"formula": "SrLaO2(O2)", "space_group": "Cm", "property": "band gap and magnetic moments under pressure", "method": {"name": "r²SCAN, from cells of slightly less and more volume with the shape and atoms relaxed, at 0 K", "program": "dft", "known_error": "In our tests of r²SCAN on nine mostly stiff crystals without moments, the gap's dE/d ln V was on average 1.0 eV from the measured one and its dE/dP 7 meV per GPa, though a soft crystal's error per GPa can be many times that, and those tests say nothing of a magnet's slopes."}, "notes": ["The remaining notes are on the crystal's structure and ground state.", "Where the moments lie on non-metals, the gap in r²SCAN can be far narrower than a hybrid functional's.", "r²SCAN can choose the wrong magnetic order, or give one to a crystal that really has none."], "caution": "The crystal's structure or ground state is in some doubt; see the notes after the results.", "values": {"gap_slope_with_pressure_meV_per_GPa": -43.7, "gap_slope_with_log_volume_eV": 2.74, "least_direct_gap_slope_with_log_volume_eV": 3.48, "log_moment_slope_with_log_volume": 0.02, "hydrostatic_bulk_modulus_GPa": 62.7}, "structure": {"cell": {"a": 6.924, "b": 4.14, "c": 7.007, "beta": 97.97}, "sites": [["Sr", "2a", 0, 0, 0], ["La", "2a", 0.3975, 0, 0.418], ["O", "2a", 0.0513, 0, 0.3739], ["O", "2a", 0.3538, 0, 0.0932], ["O", "2a", 0.6332, 0, 0.7701], ["O", "2a", 0.7708, 0, 0.654]], "relaxed_in": "r²SCAN", "starting_structure": "a calculated one from the Alexandria database"}, "ground_state": {"method": "r²SCAN", "program": "dft", "energy_above_hull_meV_per_atom": 90, "band_gap_eV": 0.29, "magnetic_order": "ferromagnetic", "kind_of_order_is_decided_in_this_method": false}, "notes_on_the_results": {"notes": ["With 1% less and more volume (steps of 0.01 in ln V), and the shape and atoms relaxed, in the same magnetic order, the pressure changes by +0.64 and −0.61 GPa, which is a bulk modulus of 62.7 GPa. Each 1% of volume changes a by 0.17%, b by 0.23% and c by 0.64%, and the angles too.", "The r²SCAN gap changes by −27 meV when squeezed and by +28 meV when stretched, so dE/d ln V is 2.74 eV and dE/dP is −43.7 meV per GPa.", "The least direct gap changes by −34 meV when squeezed and by +35 meV when stretched, so its dE/d ln V is 3.48 eV and its dE/dP is −55.5 meV per GPa.", "The integral of the spin density's size, which is 0.18 μB per atom, changes by −0.01% when squeezed and by +0.02% when stretched, so d ln m/d ln V is 0.02. The net moment doesn't change.", "The remaining notes are on the crystal's structure and ground state.", "The magnetic order is undecided, since the lowest states are too close to rank with confidence.", "The gap depends on the order: in r²SCAN and on the same k-points, another state, with opposed spins and no net moment, has a gap that is 0.13 eV wider."]}, "run_times": {"this_property": ["r²SCAN relaxation in a fixed cell, 9 runs (6 atoms, 384 k-points, spin-polarised): from 11 s (1 step) to 27 s (6 steps) on 16 vCPUs (AMD EPYC), summing to 2.7 min.", "r²SCAN single point with band energies, 3 runs (6 atoms, 384 k-points, bands at 362 k-points, spin-polarised): 20 to 22 s each on 16 vCPUs (AMD EPYC), summing to 63 s.", "Together these used 60 vCPU-minutes."]}}